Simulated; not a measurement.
{"property": "core-level binding energies and their shifts (XPS)", "surface": "bare Mo(110)", "species": "Ru(dmbd)(CO)3 (tricarbonyl(2,3-dimethylbutadiene)ruthenium), after a reaction on the surface. It is split into C8H10O2Ru (bonded to the surface's Mo) and CO (bonded to the surface's Mo). Within the adsorbate 1 Ru–C bond opened.", "structure_from": "r²SCAN+rVV10 in our DFT code relaxed it, after a search with a learned potential. That search was for the whole adsorbate and met this product on the way, so other products may lie lower, and the barrier to it wasn't calculated. In that functional it lies at -5.62 eV from the clean slab and the free adsorbate.", "series": ["Core levels of the products of the adsorption of compounds of Ru on bare Mo(110), changing the ligands", "Core levels of the products of the adsorption of Ru(dmbd)(CO)3 on the close-packed faces of bare metals, changing the metal", "Core levels of the products of the adsorption of Ru(dmbd)(CO)3 on the metals, nitrides and oxides that meet in selective deposition, changing the surface"], "slab": "The slab was cut from the bulk crystal, with 4 atomic layers. The lowest 2 are held at the bulk's places. Here its cell has 64 Mo, Ru, 9 C, 10 H and 3 O in all, on 1.12 nm², which makes 0.89 of the added species per nm².", "definition": "A binding energy is the energy that takes one electron out of that atom's core shell, with the other electrons relaxed and the nuclei held, as in the main line of an X-ray photoelectron spectrum (XPS). It counts from the Fermi level. For a shift from a gas, the clean face's work function is added. A shift is this line less the other, so that a positive one is a higher binding energy. Its initial-state part is the change in the depth of the shell's Kohn–Sham level without a hole, and its final-state part is the rest, which is negative where the hole is better screened. Satellites, multiplets and vibrations are left out.", "method": "Plane-wave PAW DFT in VASP 6.6.1, in r²SCAN, RPBE and PBEsol, all on that one structure, with a cutoff of 450 eV, real-space projectors, Gaussian smearing of 0.15 eV, a Γ-centred 3×3 mesh, and the Coulomb kernel cut off across the vacuum. The PAW files are Mo_sv, Ru, C, H and O. Each energy is the difference of two self-consistent total energies, with and without the hole (ΔSCF). The hole is spherical and has no spin, and the rest of the core is frozen. The runs have no spin. The electron goes to the Fermi level. Our own classical correction, for a charge and its mirror image with the calculated dipole, takes out the repulsion of the hole's periodic images. Charges are Bader's, from critic2, and count the hole's own. They're only a rough guide to a shift, since a hole makes its atom's basin swell, and the border between two atoms of one element moves easily. So a species' gain of Bader electrons overstates what the hole draws from the slab, most of all where its atom is bonded to the surface. A bond here is a distance within about 0.4 Å of the sum of two covalent radii.", "scale": "The calculation gives only differences, so each functional is made to match one measured line of each element, which no shift depends on: Ru 3d5/2 at 280 eV from the Fermi level in ruthenium (as given by the X-Ray Data Booklet); O 1s at 539.9 eV in H2O gas (as given by Ozaki et al., 2016); C 1s at 290.84 eV in CH4 gas (as given by Wang and Chong, 2025); Mo 3d5/2 at 227.9 eV from the Fermi level in molybdenum (as given by the X-Ray Data Booklet).", "known_errors": "Our lab check was on faces of metals, clean and with atoms or small molecules. r²SCAN missed 19 measured shifts of the substrate's own top atoms by 0.07 eV on average, or 20% of their mean size (RPBE by 0.06 eV and PBEsol by 0.06 eV), and by 0.1 at most, and had the right sign in 15 of the 15 of 0.2 eV or more. It missed 34 binding energies by 0.20 eV on average, or 0.05% (RPBE by 0.26 eV and PBEsol by 0.27 eV), and by 0.7 at most. In a change of those from one species or surface to another it missed by 0.29 eV, or 23% of the changes' mean size. That met our own marks. It had no case like this one, with such a species on this sort of substrate, so these values' errors may be larger. A transition metal's own line in a compound is less sure: r²SCAN missed 6 measured shifts of Ti, Cr, Fe and Co between gases by 0.45 eV on average, or 18% (HSE06 by 0.30 eV). The scale of Ru is set in a metallic crystal, and carries over to other materials less well. On such scales r²SCAN's binding energies of gases were off from measurements by -0.1 to +0.1 eV for Sn, -1.2 to -0.3 eV for Ti, -1.1 to -0.3 eV for Cr, +0.3 to +0.4 eV for Fe and +0.2 to +0.9 eV for Co (at most 0.3%), and no other element was tested. A distance between such a line and another element's has that error too, and shifts between like compounds should be surer. On the molecules by which we chose the PAW files, r²SCAN's shifts differed on average from those of all-electron PySCF, whose whole core relaxes, by 0.34 eV for Ru (5%; 3 molecules; 0.07 eV in the final-state part alone), 0.03 eV for O (2%; 8 molecules; 0.05 eV in the final-state part alone), 0.05 eV for C (1%; 10 molecules; 0.03 eV in the final-state part alone) and 0.17 eV for Mo (3%; 4 molecules; 0.04 eV in the final-state part alone). In tests on Al, Cu or Ru, a line moved by 0.02 eV on average and 0.07 at most with the holes twice as far apart, at the same coverage (6 holes, in PBEsol); by 0.01 eV on average and 0.02 at most with a finer k-mesh (6 holes, in PBEsol); by 0.04 eV on average and 0.14 at most with a cutoff of 600 eV and exact projectors (6 holes, in r²SCAN). At the top of a tall species the holes' distance moved one by 0.11 eV. No thicker slab of a metal was tested. No shift of a surface species from a free molecule was checked against measurements, and such a one also has the error of the face's vacuum level. The lines are for this coverage, and include the field of the species in the other cells. In three PBEsol tests outside metals, a quarter of the coverage moved a line by 0.14 to 0.37 eV, or 14 to 27% of the species' change to the vacuum level. A line also depends on its structure: bonds 0.02 Å shorter moved one molecule's Hf 4f by 0.22 eV.", "not_calculated": "The lines of 3 further sorts of atom in or beside the species.", "substrate": {"about": "Its own lines are of a hole in a supercell of 64 atoms of the bulk crystal, at the slab's calculated lattice. The scales' crystals have lattices of their own, so even a pure metal's line can differ a little from the one that sets its scale.", "binding_energy_eV": {"Mo 3d5/2": {"r²SCAN": 227.9, "RPBE": 227.9, "PBEsol": 227.9}}, "clean_face's_work_function_eV": {"r²SCAN": 4.63, "RPBE": 4.45, "PBEsol": 4.74}, "work_function_with_the_species_in_r²SCAN_eV": 4.05}, "lines": [{"line": "Ru 3d5/2", "atom": "Ru1", "which_is": "Ru in C8H10O2Ru, bonded to 6 C, and to 2 Mo of the surface", "atoms_like_it_with_itself": 1, "bond_lengths_ang": {"C": [2.06, 2.08, 2.19, 2.2, 2.22, 2.25], "surface Mo": [2.53, 2.75]}, "height_over_the_clean_face's_outermost_heavy_atom_ang": 2.1, "binding_energy_eV": {"r²SCAN": 280.41, "RPBE": 280.37, "PBEsol": 280.32}, "shifts": [{"from": "free Ru(dmbd)(CO)3's Ru bonded to 7 C", "eV": {"r²SCAN": -2.36, "RPBE": -2.39, "PBEsol": -2.16}, "initial-state_part_in_r²SCAN_eV": 0.24, "final-state_part_in_r²SCAN_eV": -2.6}], "in_r²SCAN": {"bader_charge_without_and_with_the_hole_e": [0.37, 0.02], "species'_gain_of_bader_electrons_with_the_hole": 0.99, "correction_for_the_hole's_images_already_included_eV": 0.0}}, {"line": "O 1s", "atom": "O2", "which_is": "O in C8H10O2Ru, bonded to C, and to 2 Mo of the surface", "atoms_like_it_with_itself": 1, "bond_lengths_ang": {"C": [1.35], "surface Mo": [2.12, 2.39]}, "height_over_the_clean_face's_outermost_heavy_atom_ang": 1.8, "binding_energy_eV": {"r²SCAN": 531.22, "RPBE": 531.25, "PBEsol": 531.44}, "shifts": [{"from": "free Ru(dmbd)(CO)3's O bonded to C", "eV": {"r²SCAN": -3.31, "RPBE": -3.28, "PBEsol": -3.0}, "initial-state_part_in_r²SCAN_eV": -0.17, "final-state_part_in_r²SCAN_eV": -3.14}], "in_r²SCAN": {"bader_charge_without_and_with_the_hole_e": [-1.15, -0.77], "species'_gain_of_bader_electrons_with_the_hole": 0.81, "correction_for_the_hole's_images_already_included_eV": 0.0}}, {"line": "C 1s", "atom": "C3", "which_is": "C in C8H10O2Ru, bonded to O and Ru, and to 3 Mo of the surface", "atoms_like_it_with_itself": 2, "bond_lengths_ang": {"O": [1.35], "Ru": [2.06], "surface Mo": [2.11, 2.17, 2.3]}, "height_over_the_clean_face's_outermost_heavy_atom_ang": 1.4, "binding_energy_eV": {"r²SCAN": 284.49, "RPBE": 284.56, "PBEsol": 284.77}, "shifts": [{"from": "free Ru(dmbd)(CO)3's C bonded to O and Ru", "eV": {"r²SCAN": -3.89, "RPBE": -3.7, "PBEsol": -3.49}, "initial-state_part_in_r²SCAN_eV": -0.37, "final-state_part_in_r²SCAN_eV": -3.52}], "in_r²SCAN": {"bader_charge_without_and_with_the_hole_e": [-0.09, -0.64], "species'_gain_of_bader_electrons_with_the_hole": 1.05, "correction_for_the_hole's_images_already_included_eV": 0.0}}, {"line": "O 1s", "atom": "O4", "which_is": "O in C8H10O2Ru, bonded to C, and to Mo of the surface", "atoms_like_it_with_itself": 1, "bond_lengths_ang": {"C": [1.3], "surface Mo": [2.11]}, "height_over_the_clean_face's_outermost_heavy_atom_ang": 2.1, "binding_energy_eV": {"r²SCAN": 530.74, "RPBE": 530.76, "PBEsol": 530.91}, "shifts": [{"from": "free Ru(dmbd)(CO)3's O bonded to C", "eV": {"r²SCAN": -3.79, "RPBE": -3.78, "PBEsol": -3.53}, "initial-state_part_in_r²SCAN_eV": -0.58, "final-state_part_in_r²SCAN_eV": -3.21}], "in_r²SCAN": {"bader_charge_without_and_with_the_hole_e": [-1.16, -0.77], "species'_gain_of_bader_electrons_with_the_hole": 0.86, "correction_for_the_hole's_images_already_included_eV": 0.0}}, {"line": "C 1s", "atom": "C5", "which_is": "C in CO, bonded to O, and to 3 Mo of the surface", "atoms_like_it_with_itself": 1, "bond_lengths_ang": {"O": [1.23], "surface Mo": [1.98, 2.22, 2.43]}, "height_over_the_clean_face's_outermost_heavy_atom_ang": 1.5, "binding_energy_eV": {"r²SCAN": 284.84, "RPBE": 284.82, "PBEsol": 285.04}, "shifts": [{"from": "free Ru(dmbd)(CO)3's C bonded to O and Ru", "eV": {"r²SCAN": -3.54, "RPBE": -3.43, "PBEsol": -3.22}, "initial-state_part_in_r²SCAN_eV": -0.21, "final-state_part_in_r²SCAN_eV": -3.33}], "in_r²SCAN": {"bader_charge_without_and_with_the_hole_e": [0.23, -0.39], "species'_gain_of_bader_electrons_with_the_hole": 1.11, "correction_for_the_hole's_images_already_included_eV": 0.0}}, {"line": "C 1s", "atom": "C6", "which_is": "C in C8H10O2Ru, bonded to 2 H, C and Ru", "atoms_like_it_with_itself": 2, "bond_lengths_ang": {"H": [1.08, 1.09], "C": [1.43], "Ru": [2.25]}, "height_over_the_clean_face's_outermost_heavy_atom_ang": 3.1, "binding_energy_eV": {"r²SCAN": 283.68, "RPBE": 283.72, "PBEsol": 283.78}, "shifts": [{"from": "free Ru(dmbd)(CO)3's C bonded to 2 H, C and Ru", "eV": {"r²SCAN": -1.51, "RPBE": -1.6, "PBEsol": -1.43}, "initial-state_part_in_r²SCAN_eV": 0.67, "final-state_part_in_r²SCAN_eV": -2.18}], "in_r²SCAN": {"bader_charge_without_and_with_the_hole_e": [-0.24, -1.22], "species'_gain_of_bader_electrons_with_the_hole": 0.77, "correction_for_the_hole's_images_already_included_eV": -0.01}}, {"line": "C 1s", "atom": "C7", "which_is": "C in C8H10O2Ru, bonded to 3 C and Ru", "atoms_like_it_with_itself": 2, "bond_lengths_ang": {"C": [1.42, 1.44, 1.5], "Ru": [2.2]}, "height_over_the_clean_face's_outermost_heavy_atom_ang": 4.3, "doubt": "The hole draws much of an electron from the slab, although it lies over 4 Å above the surface. That state may be weak in a spectrum, whose main line would then lie higher.", "binding_energy_eV": {"r²SCAN": 284.74, "RPBE": 284.73, "PBEsol": 284.86}, "shifts": [{"from": "free Ru(dmbd)(CO)3's C bonded to 3 C and Ru", "eV": {"r²SCAN": -1.65, "RPBE": -1.72, "PBEsol": -1.54}, "initial-state_part_in_r²SCAN_eV": 0.39, "final-state_part_in_r²SCAN_eV": -2.04}], "in_r²SCAN": {"bader_charge_without_and_with_the_hole_e": [-0.07, -1.22], "species'_gain_of_bader_electrons_with_the_hole": 0.86, "range_of_the_like_atoms'_initial-state_shifts_from_this_one_eV": [0.0, 0.12], "correction_for_the_hole's_images_already_included_eV": -0.04}}, {"line": "C 1s", "atom": "C8", "which_is": "C in C8H10O2Ru, bonded to 3 H and C", "atoms_like_it_with_itself": 2, "bond_lengths_ang": {"H": [1.09, 1.09, 1.1], "C": [1.5]}, "height_over_the_clean_face's_outermost_heavy_atom_ang": 5.0, "doubt": "With a hole in every cell the work function is under 2 eV, so the species probably draws too many electrons. In one such test, putting the holes twice as far apart cut those by 30%, and the line by 0.11 eV. The hole draws much of an electron from the slab, although it lies over 4 Å above the surface. That state may be weak in a spectrum, whose main line would then lie higher.", "binding_energy_eV": {"r²SCAN": 285.04, "RPBE": 285.07, "PBEsol": 285.01}, "shifts": [{"from": "free Ru(dmbd)(CO)3's C bonded to 3 H and C", "eV": {"r²SCAN": -1.25, "RPBE": -1.31, "PBEsol": -1.16}, "initial-state_part_in_r²SCAN_eV": 0.23, "final-state_part_in_r²SCAN_eV": -1.48}], "in_r²SCAN": {"bader_charge_without_and_with_the_hole_e": [0.01, -1.11], "species'_gain_of_bader_electrons_with_the_hole": 0.76, "range_of_the_like_atoms'_initial-state_shifts_from_this_one_eV": [0.0, 0.07], "correction_for_the_hole's_images_already_included_eV": -0.19}}, {"line": "Mo 3d5/2", "atom": "Mo9", "which_is": "surface Mo bonded to 10 Mo, and to 2 C and Ru of the species", "atoms_like_it_with_itself": 1, "bond_lengths_ang": {"Mo": "2.62 to 3.30", "species C": [2.17, 2.29], "species Ru": [2.53]}, "height_over_the_clean_face's_outermost_heavy_atom_ang": 0.0, "binding_energy_eV": {"r²SCAN": 227.78, "RPBE": 227.77, "PBEsol": 227.77}, "shifts": [{"from": "the substrate's own line", "eV": {"r²SCAN": -0.11, "RPBE": -0.12, "PBEsol": -0.13}, "initial-state_part_in_r²SCAN_eV": -0.11, "final-state_part_in_r²SCAN_eV": 0.0}], "in_r²SCAN": {"bader_charge_without_and_with_the_hole_e": [0.44, -0.05], "correction_for_the_hole's_images_already_included_eV": 0.0}}, {"line": "Mo 3d5/2", "atom": "Mo10", "which_is": "surface Mo bonded to 10 Mo, and to O and C of the species", "atoms_like_it_with_itself": 3, "bond_lengths_ang": {"Mo": "2.62 to 3.42", "species O": [2.12], "species C": [2.3]}, "height_over_the_clean_face's_outermost_heavy_atom_ang": 0.1, "binding_energy_eV": {"r²SCAN": 228.02, "RPBE": 227.98, "PBEsol": 227.99}, "shifts": [{"from": "the substrate's own line", "eV": {"r²SCAN": 0.13, "RPBE": 0.09, "PBEsol": 0.09}, "initial-state_part_in_r²SCAN_eV": 0.24, "final-state_part_in_r²SCAN_eV": -0.11}], "in_r²SCAN": {"bader_charge_without_and_with_the_hole_e": [0.31, -0.13], "range_of_the_like_atoms'_initial-state_shifts_from_this_one_eV": [-0.27, 0.07], "correction_for_the_hole's_images_already_included_eV": 0.0}}, {"line": "Mo 3d5/2", "atom": "Mo11", "which_is": "surface Mo bonded to 10 Mo, and to 2 C of the species", "atoms_like_it_with_itself": 1, "bond_lengths_ang": {"Mo": "2.65 to 3.42", "species C": [1.98, 2.11]}, "height_over_the_clean_face's_outermost_heavy_atom_ang": 0.1, "binding_energy_eV": {"r²SCAN": 227.66, "RPBE": 227.65, "PBEsol": 227.64}, "shifts": [{"from": "the substrate's own line", "eV": {"r²SCAN": -0.23, "RPBE": -0.24, "PBEsol": -0.26}, "initial-state_part_in_r²SCAN_eV": -0.26, "final-state_part_in_r²SCAN_eV": 0.03}], "in_r²SCAN": {"bader_charge_without_and_with_the_hole_e": [0.55, 0.08], "correction_for_the_hole's_images_already_included_eV": 0.0}}, {"line": "Mo 3d5/2", "atom": "Mo12", "which_is": "surface Mo bonded to 10 Mo, and to C of the species", "atoms_like_it_with_itself": 2, "bond_lengths_ang": {"Mo": "2.63 to 3.15", "species C": [2.12]}, "height_over_the_clean_face's_outermost_heavy_atom_ang": 0.1, "binding_energy_eV": {"r²SCAN": 227.71, "RPBE": 227.69, "PBEsol": 227.69}, "shifts": [{"from": "the substrate's own line", "eV": {"r²SCAN": -0.18, "RPBE": -0.2, "PBEsol": -0.21}, "initial-state_part_in_r²SCAN_eV": -0.14, "final-state_part_in_r²SCAN_eV": -0.04}], "in_r²SCAN": {"bader_charge_without_and_with_the_hole_e": [0.27, -0.2], "correction_for_the_hole's_images_already_included_eV": 0.0}}], "agreement_of_the_functionals": {"shifts_whose_sign_they_agree_on": 11, "shifts_whose_sign_they_disagree_on": 0, "other_shifts_within_0.1_eV_of_zero_in_one_or_more": 1, "their_mean_span": "0.18 eV, or 10% of the shifts' mean size"}, "clean_face's_top_atoms'_binding_energies_in_r²SCAN_eV": ["Mo bonded to 10 Mo, 0.0 Å deep: 227.71", "Mo bonded to 14 Mo, 2.1 Å deep: 228.03"], "structure": {"about": "In Å, with z along the outward normal. The atoms with lines are numbered, and the rest of the species and the slab's nearest atoms follow.", "cell_ang": [[10.891, 0.0, 0.0], [-3.63, 10.268, 0.0], [0.0, 0.0, 23.0]], "atoms": ["Ru1 0.00 0.00 0.00", "O2 1.13 -3.02 -0.33", "C3 0.67 -1.81 -0.72", "O4 -3.07 -0.42 0.04", "C5 3.13 0.05 -0.61", "C6 0.77 1.85 1.01", "C7 -0.33 -0.01 2.18", "C8 -1.50 -0.65 2.86", "Mo9 -0.84 -1.11 -2.11", "Mo10 0.01 -3.58 -2.04", "Mo11 2.02 -0.81 -2.00", "Mo12 -1.70 1.56 -2.00", "C -0.36 1.36 1.71", "C -1.58 2.21 1.88", "C 0.85 -0.74 1.88", "H 0.68 2.86 0.62", "H 1.78 1.59 1.30", "H -1.58 3.02 1.14", "H -2.51 1.66 1.79", "H -1.56 2.67 2.88", "H -2.45 -0.33 2.46", "H -1.47 -0.40 3.93", "H -1.43 -1.74 2.77", "H 0.83 -1.81 2.06", "H 1.83 -0.28 1.93", "C -2.01 0.07 -0.53", "O 3.75 0.74 0.20", "Mo -3.52 -1.01 -1.93", "Mo 3.74 1.63 -2.05", "Mo 2.76 -3.60 -1.97", "Mo 4.71 -1.05 -2.08", "Mo 0.94 1.66 -1.98", "Mo -1.77 -2.31 -4.27", "Mo 2.81 0.34 -4.26", "Mo -2.66 -3.57 -2.13", "Mo 0.10 0.31 -4.20", "Mo -0.85 -4.87 -4.25", "Mo -2.65 4.09 -2.09", "Mo 0.96 -2.30 -4.25", "Mo -2.64 0.27 -4.22", "Mo -0.81 2.87 -4.26", "Mo -4.49 1.59 -2.11", "Mo -1.72 -6.11 -2.12", "Mo 0.04 4.16 -2.11", "Mo 1.88 -4.83 -4.19", "Mo 3.69 -2.26 -4.19", "Mo -3.53 2.84 -4.20"]}, "run_times": ["the ground state of a slab in VASP, in PBEsol and then RPBE and then r²SCAN (87 atoms): 2,078 s on 16 vCPUs (AMD EPYC).", "a core hole of a slab in VASP, in PBEsol and then RPBE and then r²SCAN, 12 runs (87 atoms): 2,411 to 4,931 s each on 16 vCPUs (AMD EPYC, Intel Xeon)."]}